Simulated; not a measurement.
{"formula": "HfTi5N4", "space_group": "C2/m", "property": "Bader charges", "method": {"name": "r²SCAN, with Bader's analysis of the density", "program": "our DFT code", "known_error": "In our tests on over 100 crystals, our DFT code's and VASP's mean charges of an element differed by 0.01 e in the median, and by about 0.3 e at most, in perchlorates, where our DFT code's match a calculation with all the electrons."}, "notes": ["Sites are numbered by element in the order of the structure's list, and are given only where an element's atoms differ by 0.05 e or more.", "A Bader charge is not an oxidation state: in a salt it's usually smaller, and in an alloy it also counts how the atoms share the space.", "Our own script averages the atoms' charges, and gives any maximum of the density on a bond between two like atoms of a non-metal or metalloid to those atoms.", "Electrons between the atoms, as in an electride, count as an atom's unless the density has a maximum there.", "The values leave out spin–orbit coupling."], "values": {"mean_charges_e": {"Hf": 2.06, "Ti": 1.15, "N": -1.95}, "charges_of_unlike_sites_e": {"Ti1": 1.31, "Ti2": 0.99, "Ti3": 1.24}, "mean_basin_volumes_Å3": {"Hf": 10.3, "Ti": 12.2, "N": 11.7}}, "structure": {"cell": {"a": 13.018, "b": 3.056, "c": 6.128, "beta": 104.74}, "sites": [["Hf", "2a", 0, 0, 0], ["Ti", "2c", 0, 0, 0.5], ["Ti", "4i", 0.3262, 0, 0.6771], ["Ti", "4i", 0.3338, 0, 0.1506], ["N", "4i", 0.1716, 0, 0.0885], ["N", "4i", 0.4949, 0, 0.7358]], "relaxed_in": "r²SCAN", "starting_structure": "a calculated one from the Alexandria database"}, "ground_state": {"method": "r²SCAN", "program": "our DFT code", "energy_above_hull_meV_per_atom": 78, "magnetic_order": "none"}, "run_times": {"this_property": ["Our DFT code, r²SCAN single point with Bader charges (10 atoms, 768 k-points): 16 s on 16 vCPUs (AMD EPYC)."]}}